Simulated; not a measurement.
{"formula": "CaMg5As4", "space_group": "P-3m1", "property": "spin–orbit splittings at the band edges", "method": {"name": "r²SCAN with spin–orbit coupling", "program": "dft", "known_error": "In our tests on 11 semiconductors with no atom heavier than tellurium, r²SCAN's split-off energies were typically 5% under the measured ones (in Carrier and Wei, arXiv:cond-mat/0403409), while its gaps are usually too narrow, and its spin splittings have had only one test against measurement (Sakano et al., arXiv:1205.3005)."}, "notes": ["The bands, and so the gap, were made self-consistent with spin–orbit coupling, with no atom moved.", "The crystal has an inversion, which with time reversal keeps every level twofold, so no band's spins are split.", "Coordinates of k are in the reciprocal axes of the conventional cell.", "The remaining notes are on the crystal's structure and ground state.", "The gap in r²SCAN is typically 20 to 30% too narrow, by our tests."], "caution": "Some of these results are doubtful; see the notes after them.", "structure": {"cell": {"a": 4.304, "c": 13.853}, "sites": [["Ca", "1a", 0, 0, 0], ["Mg", "1b", 0, 0, 0.5], ["Mg", "2d", "1/3", "2/3", 0.1895], ["Mg", "2d", "1/3", "2/3", 0.6726], ["As", "2d", "1/3", "2/3", 0.3873], ["As", "2d", "1/3", "2/3", 0.8703]], "relaxed_in": "r²SCAN", "starting_structure": "a calculated one, made by putting other elements into a structure from the Materials Project or the Crystallography Open Database and relaxing it with the learned potential PET-OMat"}, "values": {"r²SCAN_gap_without_the_coupling_eV": 1.51, "r²SCAN_gap_with_the_coupling_eV": 1.47, "valence_top_at": "Γ", "conduction_bottom_at": "near k = (0, 0.49, 0.21)", "valence_spin_splitting_meV": 0, "valence_spin_splitting_coefficient_α_eV_Å": 0, "conduction_spin_splitting_meV": 0, "conduction_spin_splitting_coefficient_α_eV_Å": 0}, "ground_state": {"method": "r²SCAN", "program": "dft", "energy_above_hull_meV_per_atom": 17, "magnetic_order": "none"}, "notes_on_the_results": {"notes": ["Without the coupling, the valence edge at Γ has three levels within 318 meV. With it, the second pair of levels there lies 263 meV lower than the first, and the third 486 meV lower. The closest fit to one threefold level has a split-off energy of 277 meV. That doesn't count as a value, since levels so far apart may be unrelated, and fit by chance.", "Without the coupling, the conduction edge isn't a threefold level that lies clear of the other bands, so it gets no split-off energy."]}, "run_times": {"this_property": ["r²SCAN+SOC single point with band energies (10 atoms, 54 k-points, with a search for the band edges over many further k-points): 9 s on 16 vCPUs (AMD EPYC)."]}}